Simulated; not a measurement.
{"formula": "Sr4Zn3F14", "space_group": "P-62m", "property": "orbital make-up of the electronic states", "method": {"name": "r²SCAN, with Löwdin's projections of the states", "program": "our DFT code", "known_error": "In our tests on 61 crystals, our DFT code and VASP agreed within 0.05 eV on a centre and 1 point on a share nine times in ten, but another choice of orbitals often changes a share by 10 to 60% of itself, and typically moves a centre by 0.1 eV, or by 0.3 for an early metal's d and 0.7 for a metal's p."}, "notes": ["Our DFT code projects the states on free atoms' orbitals, made orthogonal by Löwdin's method, and our own script averages over energy, so counts and shares are approximate.", "A shell's centre is the mean energy of the middle 80% of its filled states, over all its element's atoms, and its marks are the means around their 10% and 90% points. Its count includes its share of the bonds, so a formally empty shell has one too.", "What a shell has below the lowest energy that is counted, as in the 2s bands of N, O and F, is left out, so its count can be short.", "In our tests against measurement (in arXiv:1505.05245 and arXiv:2007.11150), r²SCAN put the d states of Zn and Cd 1.6 to 3.2 eV too high.", "Energies are from the valence-band top, and states are counted down to −12 eV, or −17 for Zn 3d. A shell may have gaps between its marks, so its centre is a mean and needn't be a level. Weight in a distant band can pull a mark far out, and the centre too.", "The shares of the highest filled and the lowest empty state are means over any states that are degenerate with them. Those within 0.3 eV can differ, since a flatter band nearby can outweigh that state.", "The empty d shell of Sr is projected on for the shares, and not for the counts.", "The d shell of Sr is wide enough to take in part of the neighbours' states, so its weight in the filled states can be too high.", "The remaining notes are on the crystal's structure and ground state.", "The gap of a halide in r²SCAN is typically 25 to 35% too narrow, by our tests."], "caution": "Some of these results are doubtful; see the notes after them.", "values": {"filled_shells": {"Zn 3d": {"electrons_per_atom": 10.0, "centre_eV": -2.89, "lower_mark_eV": -4.4, "upper_mark_eV": -0.8}, "F 2p": {"electrons_per_atom": 5.8, "centre_eV": -2.05, "lower_mark_eV": -4.2, "upper_mark_eV": -0.9}}, "shares_within_0.3_eV_of_the_valence_band_top_percent": {"F 2p": 58, "Zn 3d": 40, "Sr 4d": 1, "the rest": 1}, "shares_within_0.3_eV_of_the_conduction_band_bottom_percent": {"F 2p": 8, "Sr 4d": 2, "the rest": 89}, "shares_of_the_highest_filled_state_percent": {"F 2p": 59, "Zn 3d": 40, "the rest": 1}, "shares_of_the_lowest_empty_state_percent": {"F 2p": 6, "Sr 4d": 2, "the rest": 92}}, "structure": {"cell": {"a": 6.763, "c": 7.115}, "sites": [["Sr", "2c", "1/3", "2/3", 0], ["Sr", "2e", 0, 0, 0.2382], ["Zn", "3g", 0.4582, 0, 0.5], ["F", "2d", "1/3", "2/3", 0.5], ["F", "3f", 0.7333, 0, 0], ["F", "3g", 0.7586, 0, 0.5], ["F", "6i", 0.3903, 0, 0.2325]], "relaxed_in": "r²SCAN", "starting_structure": "a measured one from the Crystallography Open Database"}, "ground_state": {"method": "r²SCAN", "program": "our DFT code", "energy_above_hull_meV_per_atom": 6, "magnetic_order": "none"}, "notes_on_the_results": {"notes": ["The rest of the states lies in shells that aren't named, such as most elements' outer s, or in no orbital, as between the atoms. At the conduction-band bottom it is so large that the named shells are a poor description. Most metals' empty p shells aren't projected on, so their neighbours' counts and shares take in part of that weight.", "The remaining notes are on the crystal's structure and ground state.", "The crystal's relaxation began in space group Cm with 21 atoms in the primitive cell, and ended within 0.03 Å of the higher symmetry of space group P-62m."]}, "run_times": {"this_property": ["Our DFT code, r²SCAN single point with density of states, 2 runs (21 atoms, 100 k-points, 800-point k-mesh for the density of states): 31 to 40 s each on 16 vCPUs (AMD EPYC).", "Of these, the runs added for the analysis of the shells used 8.3 vCPU-minutes.", "Of these, the runs added for the analysis of the band edges used 11 vCPU-minutes."]}}